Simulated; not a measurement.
{"material": "amorphous Si₀.₉Zr₀.₁O₁.₂₂N₀.₅₂ on 4H-SiC", "family": "amorphous insulators on GaN and silicon carbide", "design": {"channel": "4H-SiC", "host": "Si", "guest": "Zr", "share": 0.1, "nitrogen": 0.3}, "what": "one periodic stack of amorphous Si₀.₉Zr₀.₁O₁.₂₂N₀.₅₂ and 4H-SiC(0001), with two interfaces", "formula": "Zr4C120H24N24O56Si156", "method": "Quenched from the melt with the learned potential PET-MAD, and partly relaxed in r²SCAN with the channel's inner planes held. The barriers use this stack's line-up, HSE06 edges for the channel, and dielectric-dependent PBE0 edges for the vibrating glass. The channel is two mirrored halves, whose backs are capped with hydrogen and face each other across a gap.", "check_against_measurements": {"summary": "Barriers for holes were compared with 18 photoemission values from three groups, mostly of simple oxides on GaN. A change of insulator within one group's values was 0.63 eV off, against 1.03 eV for predicting no change, but among the metal oxides alone it was hardly better than predicting no change. Barriers for electrons failed the same check (1.6 eV off, no better than no change), and oxynitrides, the interface's own dipole and the other properties are unchecked.", "properties": {"barrier for holes": {"bar": "missed, with an error in a change of 0.63 eV, where 0.5 was allowed and predicting no change gives 1.03", "least_change_taken_as_resolved": "0.65 eV"}}, "failed": {"barrier for electrons": "an error in a change of 1.63 eV, against a bar of 0.50 and 1.60 for predicting no change"}}, "known_limit": "Against 12 measured cases on GaN and SiC, ten of this method's conduction edges were within about 0.8 eV, as often high as low. MgO's was about 3 eV too low, and that of an oxide of Al and Ti 1.5 eV too high. So a change in the barrier for electrons between insulators was no better than predicting none.", "caveats": ["By our own rule, a cell is partly crystallised if its cations' strongest Bragg peak is over half a perfect crystal's. Glassy ones have 0.15 to 0.4 of it, and some lie between.", "The hybrid's gaps of these glasses can miss those of real films by about 2 eV either way. Silica's is 9.9 eV against a measured 8.9 (Afanas'ev and Stesmans, 2000), and MgO's barriers on GaN are 2.3 eV for holes and 0.1 for electrons, against a measured 1.2 and 2.8 (Supardan and colleagues, 2019)."], "against_photoemission": "This very pair wasn't compared. In the check's SiO₂ on 4H-SiC, the insulator's conduction edge over the channel's valence edge is 0.13 eV above one group's measured value, and the barrier for holes is 0.88 eV above one group's measured value. Nitrogen moves the valence edge, and this design may miss by another amount.", "quench_ps": 13.8, "partly_crystallised": false, "strongest_bragg_peak_of_the_cations": 0.27, "barriers_ev": {"electrons": 2.249, "holes": 1.307}, "r2scan_gap_at_one_k_point_ev": 2.686, "largest_force_left_ev_angstrom": 0.044, "structure_from_learned_potential": {"lattice_angstrom": [[9.228, 5.328, 0.0], [-9.228, 5.328, 0.0], [0.0, 0.0, 45.256]], "sites_fractional": [["Si", 0.9975, 0.5001, 0.6065], ["Si", 0.1648, 0.8371, 0.6025], ["Si", 0.0011, 0.0015, 0.6043], ["Si", 0.1689, 0.3327, 0.6054], ["Si", 0.3288, 0.6631, 0.6046], ["Si", 0.3344, 0.1715, 0.6035], ["Si", 0.4952, 0.4969, 0.6062], ["Si", 0.659, 0.8314, 0.6062], ["Si", 0.4903, 0.9956, 0.606], ["Si", 0.6644, 0.3353, 0.6074], ["Si", 0.8357, 0.6689, 0.6066], ["Si", 0.834, 0.1579, 0.6087], ["C", 0.1632, 0.6668, 0.5918], ["C", 0.3323, 0.0032, 0.5901], ["C", 0.1656, 0.167, 0.5905], ["C", 0.3319, 0.4988, 0.5909], ["C", 0.4949, 0.8328, 0.5914], ["C", 0.5015, 0.3358, 0.5911], ["C", 0.6645, 0.6651, 0.5938], ["C", 0.8306, 0.9959, 0.592], ["C", 0.6661, 0.1643, 0.5955], ["C", 0.8315, 0.4998, 0.5926], ["C", 0.9976, 0.8342, 0.5907], ["C", 0.9979, 0.3305, 0.5941], ["Si", 0.1658, 0.6664, 0.5498], ["Si", 0.3335, 0.0008, 0.5491], ["Si", 0.1664, 0.1668, 0.5493], ["Si", 0.3333, 0.4995, 0.5496], ["Si", 0.4992, 0.8335, 0.5499], ["Si", 0.5007, 0.3342, 0.5497], ["Si", 0.6661, 0.6661, 0.5507], ["Si", 0.8326, 0.9994, 0.5501], ["Si", 0.6669, 0.1663, 0.5512], ["Si", 0.8327, 0.4999, 0.5504], ["Si", 0.9992, 0.8335, 0.5493], ["Si", 0.9993, 0.3324, 0.5508], ["C", 0.1667, 0.5, 0.5361], ["C", 0.3333, 0.8333, 0.5361], ["C", 0.1667, 1.0, 0.5361], ["C", 0.3333, 0.3333, 0.5361], ["C", 0.5, 0.6667, 0.5361], ["C", 0.5, 0.1667, 0.5361], ["C", 0.6667, 0.5, 0.5361], ["C", 0.8333, 0.8333, 0.5361], ["C", 0.6667, 1.0, 0.5361], ["C", 0.8333, 0.3333, 0.5361], ["C", 0.0, 0.6667, 0.5361], ["C", 0.0, 0.1667, 0.5361], ["Si", 0.1667, 0.5, 0.4943], ["Si", 0.3333, 0.8333, 0.4943], ["Si", 0.1667, 1.0, 0.4943], ["Si", 0.3333, 0.3333, 0.4943], ["Si", 0.5, 0.6667, 0.4943], ["Si", 0.5, 0.1667, 0.4943], ["Si", 0.6667, 0.5, 0.4943], ["Si", 0.8333, 0.8333, 0.4943], ["Si", 0.6667, 1.0, 0.4943], ["Si", 0.8333, 0.3333, 0.4943], ["Si", 0.0, 0.6667, 0.4943], ["Si", 0.0, 0.1667, 0.4943], ["C", 0.1667, 0.6667, 0.4803], ["C", 0.3333, 0.0, 0.4803], ["C", 0.1667, 0.1667, 0.4803], ["C", 0.3333, 0.5, 0.4803], ["C", 0.5, 0.8333, 0.4803], ["C", 0.5, 0.3333, 0.4803], ["C", 0.6667, 0.6667, 0.4803], ["C", 0.8333, 0.0, 0.4803], ["C", 0.6667, 0.1667, 0.4803], ["C", 0.8333, 0.5, 0.4803], ["C", 0.0, 0.8333, 0.4803], ["C", 0.0, 0.3333, 0.4803], ["Si", 0.1667, 0.6667, 0.4386], ["Si", 0.3333, 0.0, 0.4386], ["Si", 0.1667, 0.1667, 0.4386], ["Si", 0.3333, 0.5, 0.4386], ["Si", 0.5, 0.8333, 0.4386], ["Si", 0.5, 0.3333, 0.4386], ["Si", 0.6667, 0.6667, 0.4386], ["Si", 0.8333, 0.0, 0.4386], ["Si", 0.6667, 0.1667, 0.4386], ["Si", 0.8333, 0.5, 0.4386], ["Si", 0.0, 0.8333, 0.4386], ["Si", 0.0, 0.3333, 0.4386], ["C", 1.0, 0.5, 0.4248], ["C", 0.1667, 0.8333, 0.4248], ["C", 0.0, 0.0, 0.4248], ["C", 0.1667, 0.3333, 0.4248], ["C", 0.3333, 0.6667, 0.4248], ["C", 0.3333, 0.1667, 0.4248], ["C", 0.5, 0.5, 0.4248], ["C", 0.6667, 0.8333, 0.4248], ["C", 0.5, 1.0, 0.4248], ["C", 0.6667, 0.3333, 0.4248], ["C", 0.8333, 0.6667, 0.4248], ["C", 0.8333, 0.1667, 0.4248], ["Si", 1.0, 0.5, 0.383], ["Si", 0.1667, 0.8333, 0.383], ["Si", 0.0, 0.0, 0.383], ["Si", 0.1667, 0.3333, 0.383], ["Si", 0.3333, 0.6667, 0.383], ["Si", 0.3333, 0.1667, 0.383], ["Si", 0.5, 0.5, 0.383], ["Si", 0.6667, 0.8333, 0.383], ["Si", 0.5, 1.0, 0.383], ["Si", 0.6667, 0.3333, 0.383], ["Si", 0.8333, 0.6667, 0.383], ["Si", 0.8333, 0.1667, 0.383], ["C", 0.1667, 0.6667, 0.3691], ["C", 0.3333, 0.0, 0.3691], ["C", 0.1667, 0.1667, 0.3691], ["C", 0.3333, 0.5, 0.3691], ["C", 0.5, 0.8333, 0.3691], ["C", 0.5, 0.3333, 0.3691], ["C", 0.6667, 0.6667, 0.3691], ["C", 0.8333, 0.0, 0.3691], ["C", 0.6667, 0.1667, 0.3691], ["C", 0.8333, 0.5, 0.3691], ["C", 0.0, 0.8333, 0.3691], ["C", 0.0, 0.3333, 0.3691], ["H", 0.1667, 0.6667, 0.3454], ["H", 0.3333, 0.0, 0.3454], ["H", 0.1667, 0.1667, 0.3454], ["H", 0.3333, 0.5, 0.3454], ["H", 0.5, 0.8333, 0.3454], ["H", 0.5, 0.3333, 0.3454], ["H", 0.6667, 0.6667, 0.3454], ["H", 0.8333, 0.0, 0.3454], ["H", 0.6667, 0.1667, 0.3454], ["H", 0.8333, 0.5, 0.3454], ["H", 0.0, 0.8333, 0.3454], ["H", 0.0, 0.3333, 0.3454], ["Si", 0.0079, 0.506, 0.9993], ["Si", 0.1698, 0.8383, 0.9996], ["Si", 0.9957, 0.9998, 0.9993], ["Si", 0.1701, 0.3407, 0.9992], ["Si", 0.3369, 0.6697, 0.9999], ["Si", 0.3373, 0.172, 0.9992], ["Si", 0.5051, 0.5018, 0.0013], ["Si", 0.6649, 0.8339, 0.0006], ["Si", 0.5028, 0.0018, 0.0011], ["Si", 0.6674, 0.3327, 0.0025], ["Si", 0.8388, 0.6744, 0.9988], ["Si", 0.8324, 0.1696, 0.0002], ["C", 0.1708, 0.6701, 0.0141], ["C", 0.3371, 0.0051, 0.0131], ["C", 0.1666, 0.169, 0.0113], ["C", 0.3374, 0.503, 0.0139], ["C", 0.5002, 0.8347, 0.014], ["C", 0.5014, 0.3351, 0.0155], ["C", 0.6708, 0.6698, 0.0138], ["C", 0.8319, 0.0025, 0.0138], ["C", 0.668, 0.1671, 0.0155], ["C", 0.8382, 0.5048, 0.012], ["C", 0.002, 0.8377, 0.0143], ["C", 0.0011, 0.3357, 0.0131], ["Si", 0.1673, 0.667, 0.0556], ["Si", 0.334, 0.0012, 0.0554], ["Si", 0.1665, 0.1669, 0.0548], ["Si", 0.3338, 0.5004, 0.0557], ["Si", 0.4997, 0.8333, 0.0559], ["Si", 0.4998, 0.3332, 0.0564], ["Si", 0.6679, 0.6673, 0.0557], ["Si", 0.833, 0.0004, 0.0556], ["Si", 0.6667, 0.1664, 0.0565], ["Si", 0.835, 0.5018, 0.0552], ["Si", 0.0, 0.834, 0.0556], ["Si", 0.0002, 0.3339, 0.0554], ["C", 0.1667, 0.5, 0.0694], ["C", 0.3333, 0.8333, 0.0694], ["C", 0.1667, 1.0, 0.0694], ["C", 0.3333, 0.3333, 0.0694], ["C", 0.5, 0.6667, 0.0694], ["C", 0.5, 0.1667, 0.0694], ["C", 0.6667, 0.5, 0.0694], ["C", 0.8333, 0.8333, 0.0694], ["C", 0.6667, 1.0, 0.0694], ["C", 0.8333, 0.3333, 0.0694], ["C", 0.0, 0.6667, 0.0694], ["C", 0.0, 0.1667, 0.0694], ["Si", 0.1667, 0.5, 0.1113], ["Si", 0.3333, 0.8333, 0.1113], ["Si", 0.1667, 1.0, 0.1113], ["Si", 0.3333, 0.3333, 0.1113], ["Si", 0.5, 0.6667, 0.1113], ["Si", 0.5, 0.1667, 0.1113], ["Si", 0.6667, 0.5, 0.1113], ["Si", 0.8333, 0.8333, 0.1113], ["Si", 0.6667, 1.0, 0.1113], ["Si", 0.8333, 0.3333, 0.1113], ["Si", 0.0, 0.6667, 0.1113], ["Si", 0.0, 0.1667, 0.1113], ["C", 0.1667, 0.6667, 0.1252], ["C", 0.3333, 0.0, 0.1252], ["C", 0.1667, 0.1667, 0.1252], ["C", 0.3333, 0.5, 0.1252], ["C", 0.5, 0.8333, 0.1252], ["C", 0.5, 0.3333, 0.1252], ["C", 0.6667, 0.6667, 0.1252], ["C", 0.8333, 0.0, 0.1252], ["C", 0.6667, 0.1667, 0.1252], ["C", 0.8333, 0.5, 0.1252], ["C", 0.0, 0.8333, 0.1252], ["C", 0.0, 0.3333, 0.1252], ["Si", 0.1667, 0.6667, 0.1669], ["Si", 0.3333, 0.0, 0.1669], ["Si", 0.1667, 0.1667, 0.1669], ["Si", 0.3333, 0.5, 0.1669], ["Si", 0.5, 0.8333, 0.1669], ["Si", 0.5, 0.3333, 0.1669], ["Si", 0.6667, 0.6667, 0.1669], ["Si", 0.8333, 0.0, 0.1669], ["Si", 0.6667, 0.1667, 0.1669], ["Si", 0.8333, 0.5, 0.1669], ["Si", 0.0, 0.8333, 0.1669], ["Si", 0.0, 0.3333, 0.1669], ["C", 1.0, 0.5, 0.1807], ["C", 0.1667, 0.8333, 0.1807], ["C", 0.0, 0.0, 0.1807], ["C", 0.1667, 0.3333, 0.1807], ["C", 0.3333, 0.6667, 0.1807], ["C", 0.3333, 0.1667, 0.1807], ["C", 0.5, 0.5, 0.1807], ["C", 0.6667, 0.8333, 0.1807], ["C", 0.5, 1.0, 0.1807], ["C", 0.6667, 0.3333, 0.1807], ["C", 0.8333, 0.6667, 0.1807], ["C", 0.8333, 0.1667, 0.1807], ["Si", 1.0, 0.5, 0.2225], ["Si", 0.1667, 0.8333, 0.2225], ["Si", 0.0, 0.0, 0.2225], ["Si", 0.1667, 0.3333, 0.2225], ["Si", 0.3333, 0.6667, 0.2225], ["Si", 0.3333, 0.1667, 0.2225], ["Si", 0.5, 0.5, 0.2225], ["Si", 0.6667, 0.8333, 0.2225], ["Si", 0.5, 1.0, 0.2225], ["Si", 0.6667, 0.3333, 0.2225], ["Si", 0.8333, 0.6667, 0.2225], ["Si", 0.8333, 0.1667, 0.2225], ["C", 0.1667, 0.6667, 0.2365], ["C", 0.3333, 0.0, 0.2365], ["C", 0.1667, 0.1667, 0.2365], ["C", 0.3333, 0.5, 0.2365], ["C", 0.5, 0.8333, 0.2365], ["C", 0.5, 0.3333, 0.2365], ["C", 0.6667, 0.6667, 0.2365], ["C", 0.8333, 0.0, 0.2365], ["C", 0.6667, 0.1667, 0.2365], ["C", 0.8333, 0.5, 0.2365], ["C", 0.0, 0.8333, 0.2365], ["C", 0.0, 0.3333, 0.2365], ["H", 0.1667, 0.6667, 0.2601], ["H", 0.3333, 0.0, 0.2601], ["H", 0.1667, 0.1667, 0.2601], ["H", 0.3333, 0.5, 0.2601], ["H", 0.5, 0.8333, 0.2601], ["H", 0.5, 0.3333, 0.2601], ["H", 0.6667, 0.6667, 0.2601], ["H", 0.8333, 0.0, 0.2601], ["H", 0.6667, 0.1667, 0.2601], ["H", 0.8333, 0.5, 0.2601], ["H", 0.0, 0.8333, 0.2601], ["H", 0.0, 0.3333, 0.2601], ["O", 0.8486, 0.1296, 0.6447], ["O", 0.748, 0.8093, 0.7421], ["O", 0.7637, 0.1627, 0.7273], ["Si", 0.3308, 0.3251, 0.6578], ["N", 0.8051, 0.4115, 0.8204], ["N", 0.4178, 0.7536, 0.8479], ["Zr", 0.5894, 0.1886, 0.817], ["Si", 0.1802, 0.5151, 0.9472], ["N", 0.8984, 0.3986, 0.7614], ["Si", 0.9869, 0.5073, 0.6779], ["Zr", 0.0051, 0.8227, 0.6726], ["N", 0.17, 0.841, 0.963], ["Si", 0.0495, 0.4554, 0.8803], ["Si", 0.0824, 0.4593, 0.758], ["N", 0.3431, 0.6676, 0.9608], ["O", 0.8238, 0.4084, 0.6887], ["O", 0.9145, 0.789, 0.8638], ["Si", 0.0214, 0.7478, 0.9454], ["Zr", 0.7184, 0.7608, 0.7841], ["Si", 0.825, 0.3971, 0.8566], ["N", 0.3381, 0.1763, 0.6421], ["O", 0.3993, 0.1261, 0.889], ["O", 0.4254, 0.4211, 0.7512], ["Si", 0.515, 0.3433, 0.9517], ["O", 0.1845, 0.8084, 0.8587], ["Si", 0.1836, 0.7735, 0.7769], ["O", 0.5281, 0.0038, 0.9638], ["N", 0.0286, 0.2154, 0.8245], ["O", 0.6354, 0.8317, 0.6416], ["O", 0.1295, 0.1335, 0.7788], ["O", 0.0083, 0.6686, 0.7892], ["Si", 0.2707, 0.4451, 0.8864], ["O", 0.583, 0.6694, 0.6961], ["Si", 0.4164, 0.3373, 0.7204], ["O", 0.6424, 0.1733, 0.9155], ["O", 0.8664, 0.6906, 0.6422], ["O", 0.028, 0.7307, 0.9108], ["O", 0.475, 0.0258, 0.7266], ["O", 0.6516, 0.3198, 0.8667], ["O", 0.3329, 0.753, 0.699], ["O", 0.126, 0.9831, 0.89], ["O", 0.4429, 0.9788, 0.6419], ["O", 0.4681, 0.4728, 0.6427], ["O", 0.0378, 0.5205, 0.9624], ["O", 0.5471, 0.7684, 0.7935], ["Si", 0.5018, 0.7941, 0.9428], ["Si", 0.327, 0.8438, 0.8382], ["Si", 0.564, 0.2454, 0.897], ["N", 0.2947, 0.3433, 0.6952], ["O", 0.6631, 0.772, 0.8644], ["N", 0.1602, 0.4879, 0.9103], ["Si", 0.8783, 0.158, 0.8493], ["O", 0.9992, 0.5058, 0.6423], ["Si", 0.3207, 0.016, 0.7213], ["O", 0.3605, 0.2028, 0.9628], ["N", 0.1787, 0.4658, 0.8564], ["O", 0.6209, 0.1486, 0.6794], ["O", 0.011, 0.0107, 0.6415], ["O", 0.5195, 0.4867, 0.9652], ["O", 0.6299, 0.9196, 0.7008], ["N", 0.4141, 0.2525, 0.7981], ["Si", 0.8243, 0.865, 0.8767], ["Si", 0.0638, 0.8149, 0.8789], ["O", 0.8866, 0.9285, 0.8037], ["O", 0.4372, 0.5681, 0.8872], ["Si", 0.9219, 0.0565, 0.6661], ["O", 0.9584, 0.9836, 0.9634], ["N", 0.5401, 0.3351, 0.7003], ["O", 0.8089, 0.1754, 0.9637], ["O", 0.3237, 0.6496, 0.6401], ["Si", 0.1305, 0.3329, 0.7034], ["O", 0.6583, 0.3495, 0.643], ["Si", 0.2573, 0.1418, 0.8893], ["O", 0.9592, 0.5433, 0.8726], ["Si", 0.1616, 0.3957, 0.8221], ["N", 0.2454, 0.9891, 0.6883], ["N", 0.8528, 0.7021, 0.9598], ["O", 0.6418, 0.1627, 0.7775], ["Zr", 0.4711, 0.7356, 0.6717], ["N", 0.045, 0.6723, 0.6942], ["O", 0.1708, 0.8705, 0.6389], ["Si", 0.2729, 0.1168, 0.7795], ["N", 0.6573, 0.8232, 0.9621], ["O", 0.7272, 0.1156, 0.8327], ["O", 0.0841, 0.4619, 0.7973], ["O", 0.0993, 0.4574, 0.6908], ["N", 0.2458, 0.2819, 0.8911], ["Si", 0.6207, 0.0651, 0.7086], ["N", 0.288, 0.757, 0.8039], ["Si", 0.8175, 0.8419, 0.9478], ["Si", 0.5069, 0.7406, 0.8781], ["O", 0.8269, 0.8535, 0.9128], ["O", 0.6157, 0.5495, 0.7936], ["O", 0.8845, 0.0322, 0.8684], ["O", 0.207, 0.8589, 0.7378], ["O", 0.8796, 0.1338, 0.7735], ["Si", 0.4471, 0.4236, 0.7881], ["N", 0.3367, 0.4876, 0.8067], ["O", 0.1212, 0.353, 0.7395], ["O", 0.1892, 0.3225, 0.6414], ["O", 0.3186, 0.1471, 0.7411], ["N", 0.6454, 0.3066, 0.965], ["Si", 0.1885, 0.715, 0.7169], ["N", 0.8674, 0.9023, 0.6872], ["O", 0.1751, 0.3739, 0.9635], ["N", 0.8961, 0.296, 0.8716], ["O", 0.0076, 0.1793, 0.6909], ["N", 0.1774, 0.6355, 0.7504], ["N", 0.513, 0.8314, 0.9084], ["Si", 0.3178, 0.0155, 0.6548], ["Si", 0.7159, 0.8219, 0.7079], ["Si", 0.3972, 0.6815, 0.8121], ["O", 0.2246, 0.9487, 0.7865], ["Si", 0.661, 0.1655, 0.9507], ["O", 0.5474, 0.3633, 0.9167], ["Si", 0.7936, 0.2126, 0.7611], ["Si", 0.9279, 0.4924, 0.7943], ["O", 0.427, 0.0176, 0.8355], ["Si", 0.9798, 0.0982, 0.795], ["Si", 0.655, 0.3177, 0.6787]]}, "structure_after_r2scan": {"lattice_angstrom": [[9.228, 5.328, 0.0], [-9.228, 5.328, 0.0], [0.0, 0.0, 45.256]], "sites_fractional": [["Si", 0.9969, 0.4972, 0.6066], ["Si", 0.1641, 0.8347, 0.6025], ["Si", 0.0002, 0.999, 0.6041], ["Si", 0.1685, 0.3308, 0.6054], ["Si", 0.3287, 0.6612, 0.6047], ["Si", 0.3331, 0.1687, 0.6035], ["Si", 0.4948, 0.4946, 0.6062], ["Si", 0.6586, 0.8293, 0.6063], ["Si", 0.49, 0.9939, 0.6059], ["Si", 0.6641, 0.3324, 0.6073], ["Si", 0.8359, 0.6665, 0.6065], ["Si", 0.8336, 0.1558, 0.6085], ["C", 0.1626, 0.6646, 0.592], ["C", 0.3315, 0.001, 0.5899], ["C", 0.1648, 0.165, 0.5904], ["C", 0.3317, 0.4971, 0.5908], ["C", 0.4947, 0.8311, 0.5914], ["C", 0.5009, 0.3335, 0.5912], ["C", 0.6644, 0.6632, 0.5939], ["C", 0.8299, 0.9938, 0.5919], ["C", 0.6657, 0.1624, 0.5952], ["C", 0.8312, 0.4973, 0.5926], ["C", 0.9972, 0.8323, 0.5905], ["C", 0.9978, 0.3288, 0.5939], ["Si", 0.1657, 0.666, 0.5499], ["Si", 0.3333, 0.0005, 0.5491], ["Si", 0.1663, 0.1665, 0.5494], ["Si", 0.3332, 0.4993, 0.5497], ["Si", 0.4991, 0.8332, 0.55], ["Si", 0.5006, 0.3339, 0.5498], ["Si", 0.666, 0.6656, 0.5508], ["Si", 0.8324, 0.9988, 0.5502], ["Si", 0.6669, 0.1658, 0.5513], ["Si", 0.8326, 0.4994, 0.5506], ["Si", 0.999, 0.8331, 0.5493], ["Si", 0.9993, 0.332, 0.5509], ["C", 0.1667, 0.5, 0.5361], ["C", 0.3333, 0.8333, 0.5361], ["C", 0.1667, 1.0, 0.5361], ["C", 0.3333, 0.3333, 0.5361], ["C", 0.5, 0.6667, 0.5361], ["C", 0.5, 0.1667, 0.5361], ["C", 0.6667, 0.5, 0.5361], ["C", 0.8333, 0.8333, 0.5361], ["C", 0.6667, 1.0, 0.5361], ["C", 0.8333, 0.3333, 0.5361], ["C", 0.0, 0.6667, 0.5361], ["C", 0.0, 0.1667, 0.5361], ["Si", 0.1667, 0.5, 0.4943], ["Si", 0.3333, 0.8333, 0.4943], ["Si", 0.1667, 1.0, 0.4943], ["Si", 0.3333, 0.3333, 0.4943], ["Si", 0.5, 0.6667, 0.4943], ["Si", 0.5, 0.1667, 0.4943], ["Si", 0.6667, 0.5, 0.4943], ["Si", 0.8333, 0.8333, 0.4943], ["Si", 0.6667, 1.0, 0.4943], ["Si", 0.8333, 0.3333, 0.4943], ["Si", 0.0, 0.6667, 0.4943], ["Si", 0.0, 0.1667, 0.4943], ["C", 0.1667, 0.6667, 0.4803], ["C", 0.3333, 0.0, 0.4803], ["C", 0.1667, 0.1667, 0.4803], ["C", 0.3333, 0.5, 0.4803], ["C", 0.5, 0.8333, 0.4803], ["C", 0.5, 0.3333, 0.4803], ["C", 0.6667, 0.6667, 0.4803], ["C", 0.8333, 0.0, 0.4803], ["C", 0.6667, 0.1667, 0.4803], ["C", 0.8333, 0.5, 0.4803], ["C", 0.0, 0.8333, 0.4803], ["C", 0.0, 0.3333, 0.4803], ["Si", 0.1667, 0.6667, 0.4386], ["Si", 0.3333, 0.0, 0.4386], ["Si", 0.1667, 0.1667, 0.4386], ["Si", 0.3333, 0.5, 0.4386], ["Si", 0.5, 0.8333, 0.4386], ["Si", 0.5, 0.3333, 0.4386], ["Si", 0.6667, 0.6667, 0.4386], ["Si", 0.8333, 0.0, 0.4386], ["Si", 0.6667, 0.1667, 0.4386], ["Si", 0.8333, 0.5, 0.4386], ["Si", 0.0, 0.8333, 0.4386], ["Si", 0.0, 0.3333, 0.4386], ["C", 1.0, 0.5, 0.4248], ["C", 0.1667, 0.8333, 0.4248], ["C", 0.0, 0.0, 0.4248], ["C", 0.1667, 0.3333, 0.4248], ["C", 0.3333, 0.6667, 0.4248], ["C", 0.3333, 0.1667, 0.4248], ["C", 0.5, 0.5, 0.4248], ["C", 0.6667, 0.8333, 0.4248], ["C", 0.5, 1.0, 0.4248], ["C", 0.6667, 0.3333, 0.4248], ["C", 0.8333, 0.6667, 0.4248], ["C", 0.8333, 0.1667, 0.4248], ["Si", 1.0, 0.5, 0.383], ["Si", 0.1667, 0.8333, 0.383], ["Si", 0.0, 0.0, 0.383], ["Si", 0.1667, 0.3333, 0.383], ["Si", 0.3333, 0.6667, 0.383], ["Si", 0.3333, 0.1667, 0.383], ["Si", 0.5, 0.5, 0.383], ["Si", 0.6667, 0.8333, 0.383], ["Si", 0.5, 1.0, 0.383], ["Si", 0.6667, 0.3333, 0.383], ["Si", 0.8333, 0.6667, 0.383], ["Si", 0.8333, 0.1667, 0.383], ["C", 0.1667, 0.6667, 0.3691], ["C", 0.3333, 0.0, 0.3691], ["C", 0.1667, 0.1667, 0.3691], ["C", 0.3333, 0.5, 0.3691], ["C", 0.5, 0.8333, 0.3691], ["C", 0.5, 0.3333, 0.3691], ["C", 0.6667, 0.6667, 0.3691], ["C", 0.8333, 0.0, 0.3691], ["C", 0.6667, 0.1667, 0.3691], ["C", 0.8333, 0.5, 0.3691], ["C", 0.0, 0.8333, 0.3691], ["C", 0.0, 0.3333, 0.3691], ["H", 0.1667, 0.6667, 0.3454], ["H", 0.3333, 0.0, 0.3454], ["H", 0.1667, 0.1667, 0.3454], ["H", 0.3333, 0.5, 0.3454], ["H", 0.5, 0.8333, 0.3454], ["H", 0.5, 0.3333, 0.3454], ["H", 0.6667, 0.6667, 0.3454], ["H", 0.8333, 0.0, 0.3454], ["H", 0.6667, 0.1667, 0.3454], ["H", 0.8333, 0.5, 0.3454], ["H", 0.0, 0.8333, 0.3454], ["H", 0.0, 0.3333, 0.3454], ["Si", 0.0079, 0.5046, 0.9992], ["Si", 0.1694, 0.8372, 0.9993], ["Si", 0.9947, 0.9981, 0.9991], ["Si", 0.1691, 0.3385, 0.9992], ["Si", 0.3363, 0.6677, 0.9995], ["Si", 0.3368, 0.1709, 0.999], ["Si", 0.5044, 0.5005, 0.0011], ["Si", 0.6647, 0.8326, 0.0002], ["Si", 0.5026, 0.0024, 0.0008], ["Si", 0.6678, 0.3329, 0.0023], ["Si", 0.8388, 0.6727, 0.999], ["Si", 0.8321, 0.1693, 0.0001], ["C", 0.1709, 0.6692, 0.0139], ["C", 0.3365, 0.0043, 0.0131], ["C", 0.1659, 0.1675, 0.0111], ["C", 0.337, 0.5015, 0.0138], ["C", 0.5, 0.8341, 0.0135], ["C", 0.5013, 0.3345, 0.0154], ["C", 0.6702, 0.6686, 0.0137], ["C", 0.8314, 0.0019, 0.0136], ["C", 0.6681, 0.1673, 0.0156], ["C", 0.8386, 0.5039, 0.0122], ["C", 0.002, 0.837, 0.0143], ["C", 0.001, 0.3348, 0.0132], ["Si", 0.1675, 0.6669, 0.0554], ["Si", 0.3339, 0.001, 0.0552], ["Si", 0.1663, 0.1664, 0.0547], ["Si", 0.3338, 0.5002, 0.0555], ["Si", 0.4996, 0.8331, 0.0556], ["Si", 0.4997, 0.333, 0.0562], ["Si", 0.6678, 0.6671, 0.0556], ["Si", 0.8327, 0.0002, 0.0554], ["Si", 0.6667, 0.1663, 0.0564], ["Si", 0.835, 0.5014, 0.0552], ["Si", 0.0001, 0.834, 0.0554], ["Si", 1.0, 0.3336, 0.0553], ["C", 0.1667, 0.5, 0.0694], ["C", 0.3333, 0.8333, 0.0694], ["C", 0.1667, 1.0, 0.0694], ["C", 0.3333, 0.3333, 0.0694], ["C", 0.5, 0.6667, 0.0694], ["C", 0.5, 0.1667, 0.0694], ["C", 0.6667, 0.5, 0.0694], ["C", 0.8333, 0.8333, 0.0694], ["C", 0.6667, 1.0, 0.0694], ["C", 0.8333, 0.3333, 0.0694], ["C", 0.0, 0.6667, 0.0694], ["C", 0.0, 0.1667, 0.0694], ["Si", 0.1667, 0.5, 0.1113], ["Si", 0.3333, 0.8333, 0.1113], ["Si", 0.1667, 1.0, 0.1113], ["Si", 0.3333, 0.3333, 0.1113], ["Si", 0.5, 0.6667, 0.1113], ["Si", 0.5, 0.1667, 0.1113], ["Si", 0.6667, 0.5, 0.1113], ["Si", 0.8333, 0.8333, 0.1113], ["Si", 0.6667, 1.0, 0.1113], ["Si", 0.8333, 0.3333, 0.1113], ["Si", 0.0, 0.6667, 0.1113], ["Si", 0.0, 0.1667, 0.1113], ["C", 0.1667, 0.6667, 0.1252], ["C", 0.3333, 0.0, 0.1252], ["C", 0.1667, 0.1667, 0.1252], ["C", 0.3333, 0.5, 0.1252], ["C", 0.5, 0.8333, 0.1252], ["C", 0.5, 0.3333, 0.1252], ["C", 0.6667, 0.6667, 0.1252], ["C", 0.8333, 0.0, 0.1252], ["C", 0.6667, 0.1667, 0.1252], ["C", 0.8333, 0.5, 0.1252], ["C", 0.0, 0.8333, 0.1252], ["C", 0.0, 0.3333, 0.1252], ["Si", 0.1667, 0.6667, 0.1669], ["Si", 0.3333, 0.0, 0.1669], ["Si", 0.1667, 0.1667, 0.1669], ["Si", 0.3333, 0.5, 0.1669], ["Si", 0.5, 0.8333, 0.1669], ["Si", 0.5, 0.3333, 0.1669], ["Si", 0.6667, 0.6667, 0.1669], ["Si", 0.8333, 0.0, 0.1669], ["Si", 0.6667, 0.1667, 0.1669], ["Si", 0.8333, 0.5, 0.1669], ["Si", 0.0, 0.8333, 0.1669], ["Si", 0.0, 0.3333, 0.1669], ["C", 1.0, 0.5, 0.1807], ["C", 0.1667, 0.8333, 0.1807], ["C", 0.0, 0.0, 0.1807], ["C", 0.1667, 0.3333, 0.1807], ["C", 0.3333, 0.6667, 0.1807], ["C", 0.3333, 0.1667, 0.1807], ["C", 0.5, 0.5, 0.1807], ["C", 0.6667, 0.8333, 0.1807], ["C", 0.5, 1.0, 0.1807], ["C", 0.6667, 0.3333, 0.1807], ["C", 0.8333, 0.6667, 0.1807], ["C", 0.8333, 0.1667, 0.1807], ["Si", 1.0, 0.5, 0.2225], ["Si", 0.1667, 0.8333, 0.2225], ["Si", 0.0, 0.0, 0.2225], ["Si", 0.1667, 0.3333, 0.2225], ["Si", 0.3333, 0.6667, 0.2225], ["Si", 0.3333, 0.1667, 0.2225], ["Si", 0.5, 0.5, 0.2225], ["Si", 0.6667, 0.8333, 0.2225], ["Si", 0.5, 1.0, 0.2225], ["Si", 0.6667, 0.3333, 0.2225], ["Si", 0.8333, 0.6667, 0.2225], ["Si", 0.8333, 0.1667, 0.2225], ["C", 0.1667, 0.6667, 0.2365], ["C", 0.3333, 0.0, 0.2365], ["C", 0.1667, 0.1667, 0.2365], ["C", 0.3333, 0.5, 0.2365], ["C", 0.5, 0.8333, 0.2365], ["C", 0.5, 0.3333, 0.2365], ["C", 0.6667, 0.6667, 0.2365], ["C", 0.8333, 0.0, 0.2365], ["C", 0.6667, 0.1667, 0.2365], ["C", 0.8333, 0.5, 0.2365], ["C", 0.0, 0.8333, 0.2365], ["C", 0.0, 0.3333, 0.2365], ["H", 0.1667, 0.6667, 0.2601], ["H", 0.3333, 0.0, 0.2601], ["H", 0.1667, 0.1667, 0.2601], ["H", 0.3333, 0.5, 0.2601], ["H", 0.5, 0.8333, 0.2601], ["H", 0.5, 0.3333, 0.2601], ["H", 0.6667, 0.6667, 0.2601], ["H", 0.8333, 0.0, 0.2601], ["H", 0.6667, 0.1667, 0.2601], ["H", 0.8333, 0.5, 0.2601], ["H", 0.0, 0.8333, 0.2601], ["H", 0.0, 0.3333, 0.2601], ["O", 0.8492, 0.1263, 0.6444], ["O", 0.7496, 0.7998, 0.7421], ["O", 0.7646, 0.1526, 0.727], ["Si", 0.3303, 0.3204, 0.6578], ["N", 0.8024, 0.3985, 0.8198], ["N", 0.4217, 0.7405, 0.8468], ["Zr", 0.5894, 0.1758, 0.8167], ["Si", 0.1772, 0.5077, 0.9467], ["N", 0.8979, 0.3865, 0.7611], ["Si", 0.9856, 0.4994, 0.678], ["Zr", 0.0057, 0.8159, 0.6726], ["N", 0.1693, 0.8372, 0.9626], ["Si", 0.0495, 0.445, 0.8797], ["Si", 0.0816, 0.4479, 0.7578], ["N", 0.3412, 0.6592, 0.9602], ["O", 0.8217, 0.4025, 0.6886], ["O", 0.9228, 0.783, 0.8639], ["Si", 0.0205, 0.7362, 0.9457], ["Zr", 0.7166, 0.7469, 0.7841], ["Si", 0.8253, 0.388, 0.856], ["N", 0.3361, 0.172, 0.6421], ["O", 0.402, 0.1225, 0.8879], ["O", 0.4259, 0.41, 0.7509], ["Si", 0.5149, 0.342, 0.9515], ["O", 0.1898, 0.7966, 0.8598], ["Si", 0.1826, 0.7619, 0.7768], ["O", 0.5281, 0.0122, 0.9641], ["N", 0.0261, 0.2029, 0.8242], ["O", 0.6356, 0.8285, 0.6417], ["O", 0.126, 0.1188, 0.7784], ["O", 0.0066, 0.6563, 0.7886], ["Si", 0.2673, 0.4295, 0.8862], ["O", 0.5868, 0.6602, 0.6957], ["Si", 0.4132, 0.3235, 0.7204], ["O", 0.6441, 0.1723, 0.9156], ["O", 0.8688, 0.6855, 0.642], ["O", 0.0246, 0.7106, 0.9112], ["O", 0.4759, 0.0176, 0.726], ["O", 0.6537, 0.3159, 0.8667], ["O", 0.3341, 0.7424, 0.699], ["O", 0.1314, 0.9664, 0.893], ["O", 0.442, 0.9769, 0.6415], ["O", 0.4672, 0.4702, 0.6428], ["O", 0.037, 0.518, 0.9621], ["O", 0.5427, 0.753, 0.7915], ["Si", 0.5006, 0.7696, 0.9413], ["Si", 0.329, 0.8303, 0.8383], ["Si", 0.5649, 0.2427, 0.8968], ["N", 0.294, 0.3358, 0.6951], ["O", 0.6659, 0.7528, 0.864], ["N", 0.16, 0.4791, 0.9099], ["Si", 0.8768, 0.146, 0.8492], ["O", 0.9966, 0.4976, 0.6424], ["Si", 0.321, 0.0063, 0.7211], ["O", 0.3608, 0.2015, 0.9627], ["N", 0.1782, 0.4529, 0.8561], ["O", 0.6262, 0.1403, 0.6789], ["O", 0.0089, 0.0051, 0.6412], ["O", 0.5178, 0.4851, 0.9649], ["O", 0.6291, 0.9089, 0.7009], ["N", 0.4123, 0.2393, 0.7978], ["Si", 0.8262, 0.8526, 0.8765], ["Si", 0.0672, 0.8007, 0.8799], ["O", 0.8829, 0.9158, 0.8041], ["O", 0.4358, 0.548, 0.8856], ["Si", 0.9192, 0.0493, 0.6657], ["O", 0.9557, 0.9787, 0.9633], ["N", 0.5334, 0.3166, 0.6997], ["O", 0.81, 0.1771, 0.9638], ["O", 0.3238, 0.6471, 0.6401], ["Si", 0.129, 0.3235, 0.7034], ["O", 0.6569, 0.3417, 0.6429], ["Si", 0.255, 0.1288, 0.8907], ["O", 0.9618, 0.535, 0.8712], ["Si", 0.1602, 0.3828, 0.8217], ["N", 0.245, 0.9803, 0.6882], ["N", 0.8532, 0.6966, 0.9599], ["O", 0.6406, 0.1496, 0.7771], ["Zr", 0.4715, 0.724, 0.6716], ["N", 0.0465, 0.6649, 0.6939], ["O", 0.1702, 0.8683, 0.6387], ["Si", 0.2705, 0.1043, 0.7795], ["N", 0.6572, 0.8168, 0.9615], ["O", 0.7258, 0.1032, 0.8325], ["O", 0.0826, 0.4505, 0.7972], ["O", 0.0964, 0.4475, 0.691], ["N", 0.2325, 0.2629, 0.8916], ["Si", 0.622, 0.0561, 0.7083], ["N", 0.2864, 0.7442, 0.8039], ["Si", 0.8187, 0.8354, 0.9475], ["Si", 0.5081, 0.7213, 0.8768], ["O", 0.8297, 0.8441, 0.9126], ["O", 0.6143, 0.5358, 0.7935], ["O", 0.8811, 0.0184, 0.868], ["O", 0.2088, 0.8488, 0.7376], ["O", 0.8786, 0.1208, 0.773], ["Si", 0.4457, 0.4103, 0.7879], ["N", 0.3341, 0.4738, 0.8057], ["O", 0.1201, 0.3412, 0.7395], ["O", 0.1901, 0.3198, 0.6412], ["O", 0.3166, 0.1364, 0.7408], ["N", 0.6478, 0.3102, 0.9647], ["Si", 0.1894, 0.7047, 0.7168], ["N", 0.8663, 0.895, 0.6867], ["O", 0.1712, 0.3675, 0.9635], ["N", 0.8954, 0.2862, 0.8709], ["O", 0.0071, 0.1712, 0.6904], ["N", 0.1768, 0.6242, 0.7502], ["N", 0.5127, 0.8108, 0.9072], ["Si", 0.3174, 0.0121, 0.6548], ["Si", 0.7167, 0.8136, 0.708], ["Si", 0.3956, 0.6679, 0.811], ["O", 0.2233, 0.9366, 0.7862], ["Si", 0.6619, 0.1675, 0.9509], ["O", 0.5438, 0.3583, 0.9164], ["Si", 0.7935, 0.2011, 0.761], ["Si", 0.9264, 0.4803, 0.7939], ["O", 0.4263, 0.0039, 0.835], ["Si", 0.9771, 0.0849, 0.7949], ["Si", 0.6539, 0.3072, 0.6785]]}, "definitions": "The barrier for holes is the channel's valence edge less the insulator's, and that for electrons is the insulator's conduction edge less the channel's. By our own rule, the glass's valence edge passes over one filled level for every 20 anions, which in oxides usually puts it 0.2 to 0.7 eV under the highest, and with nitrogen can put it further. Its conduction edge passes over up to as many empty levels that are spread over fewer than ten atoms.", "run_times": ["r²SCAN and HSE06 on the channel's crystal (8 atoms): 8 s on 16 vCPUs (Intel Xeon).", "melt, quench and vibrations of the glass with PET-MAD, 6 runs (115 atoms): 2,120 to 2,953 s each on 4 vCPUs (AMD EPYC).", "r²SCAN relaxation of the glass in the DFT code, 5 runs (115 atoms): 186 to 619 s each on 16 vCPUs (Intel Xeon).", "levels of the glass in the DFT code, once with HSE06 and twice with dielectric-dependent PBE0, 5 runs (115 atoms): 243 to 343 s each on 16 vCPUs (Intel Xeon).", "r²SCAN relaxation of the glass in the DFT code, with no result: 742 s on 16 vCPUs (Intel Xeon).", "melt and quench of the insulator on the channel with PET-MAD, 10 runs (288 atoms): 856 to 1,780 s each on 16 vCPUs (AMD EPYC, Intel Xeon).", "r²SCAN relaxation of the stack in the DFT code, 10 runs (384 atoms): 138 to 563 s each on 16 vCPUs (AMD EPYC, Intel Xeon)."]}